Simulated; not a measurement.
{"formula": "WBrCl3", "space_group": "P-1", "property": "phonon spectrum", "method": {"name": "harmonic phonons by finite displacements in r²SCAN+U+rVV10", "program": "The DFT code for the forces and phonopy 4.13 for the interpolation, with our own scripts for the force constants and sums", "known_error": "In our tests of r²SCAN on magnetic insulators, mostly with a U, the highest optical frequency at Γ, without any longitudinal shift, was typically 1% from the measured one and at worst 35% (17 crystals), and the entropy, which lacks the spins' part, up to 22% too low (4)."}, "notes": ["The force constants are from frozen waves at 8 distinct wavevectors, on a superlattice that is at least 13 Å across.", "The LO–TO splitting is from Born charges and ε∞ found by perturbation theory with PBEsol+U, on the crystal as relaxed in PBEsol+U, with a U of 6.2 eV on W, so the longitudinal modes and the highest frequency are less sure than the rest.", "The optical frequencies at Γ are without the shift of the longitudinal modes.", "The sums over the modes are given whether or not the crystal survives to each temperature, and leave out anharmonicity, thermal expansion and the spins' part.", "An instability between the calculated wavevectors could be missed, as could a weak one to a uniform strain.", "The Debye temperature is that of a Debye spectrum with the same mean frequency, and can lie far from the usual one, which rests on the sound waves.", "The dispersion's lines are in the reciprocal axes of the conventional cell, and run from Γ up to the wave that doubles the primitive cell. A point with * is interpolated, which is least sure for the lowest branches, and can make a real mode imaginary. At ζ = 0 the longitudinal modes have their shift for that direction.", "Wavevectors q are in the reciprocal axes of the conventional cell.", "The values leave out spin–orbit coupling.", "The remaining notes are on the crystal's structure and ground state.", "The magnetic orders were compared without spin–orbit coupling, which is strong on W, and can change which is lowest.", "r²SCAN+U+rVV10 can choose the wrong magnetic order, or give one to a crystal that really has none.", "With a U, an order of the d orbitals can distort a crystal far more than it really does."], "caution": "Some of these results are doubtful; see the notes after them.", "values": {"has_imaginary_modes": false, "highest_frequency_cm-1": 386, "optical_frequencies_at_gamma_cm-1": [30, 55, 59, 80, 97, 99, 106, 110, 114, 117, 139, 144, 159, 171, 177, 180, 182, 189, 198, 245, 254, 290, 292, 341, 350, 354, 357], "highest_longitudinal_frequency_at_gamma_cm-1": 386, "frequencies_at_zone_boundary_cm-1": {"q = (0, 1/2, 0)": [20, 26, 45, 53, 66, 71, 86, 101, 103, 107, 110, 115, 118, 134, 144, 157, 167, 176, 176, 182, 190, 200, 244, 254, 291, 291, 349, 350, 355, 374], "q = (1/2, 0, 1/2)": [23, 27, 43, 46, 62, 69, 86, 101, 105, 107, 112, 114, 120, 133, 146, 156, 168, 175, 177, 182, 190, 200, 244, 254, 292, 292, 349, 352, 355, 372], "q = (0, 0, 1/2)": [35, 36, 41, 41, 66, 69, 84, 84, 97, 109, 111, 114, 131, 136, 138, 140, 171, 177, 178, 191, 198, 198, 247, 269, 285, 290, 344, 345, 356, 358], "q = (1/2, 1/2, 1/2)": [36, 37, 47, 59, 73, 78, 79, 106, 109, 110, 112, 115, 119, 130, 141, 153, 165, 174, 175, 182, 190, 201, 243, 256, 294, 296, 335, 354, 355, 364], "q = (1/2, 1/2, 0)": [36, 37, 42, 43, 66, 67, 83, 85, 98, 114, 116, 118, 134, 140, 145, 146, 167, 174, 177, 190, 197, 200, 247, 264, 292, 296, 345, 346, 357, 358], "q = (0, 1/2, 1/2)": [40, 43, 46, 47, 67, 67, 83, 84, 100, 112, 114, 115, 133, 138, 143, 143, 168, 175, 178, 192, 196, 197, 247, 264, 288, 290, 351, 352, 362, 365], "q = (1/2, 0, 0)": [41, 44, 46, 48, 67, 67, 83, 85, 99, 112, 114, 115, 133, 138, 144, 144, 168, 175, 178, 191, 196, 197, 247, 264, 289, 290, 350, 352, 361, 365]}, "dispersion_cm-1": {"(ζ, 0, 0)": {"ζ = 0": [0, 0, 0, 30, 55, 59, 80, 99, 106, 110, 114, 115, 117, 139, 144, 159, 171, 177, 180, 188, 192, 198, 245, 264, 290, 293, 341, 354, 357, 369], "ζ = 1/4*": [22, 25, 43, 46, 52, 56, 90, 94, 98, 107, 114, 115, 127, 139, 142, 152, 170, 177, 178, 191, 193, 197, 246, 264, 290, 291, 346, 354, 358, 368], "ζ = 1/2": [40, 43, 46, 47, 67, 67, 83, 84, 100, 112, 114, 115, 133, 138, 143, 143, 168, 175, 178, 192, 196, 197, 247, 264, 288, 290, 351, 352, 362, 365]}, "(0, ζ, 0)": {"ζ = 0": [0, 0, 0, 30, 55, 59, 80, 99, 99, 106, 110, 114, 117, 139, 144, 159, 171, 177, 180, 182, 190, 198, 245, 254, 290, 293, 341, 354, 357, 372], "ζ = 1/4*": [14, 19, 31, 43, 61, 65, 83, 100, 102, 106, 110, 115, 118, 137, 144, 158, 169, 176, 178, 182, 190, 199, 244, 254, 290, 292, 343, 353, 356, 373], "ζ = 1/2": [20, 26, 45, 53, 66, 71, 86, 101, 103, 107, 110, 115, 118, 134, 144, 157, 167, 176, 176, 182, 190, 200, 244, 254, 291, 291, 349, 350, 355, 374]}, "(0, 0, ζ)": {"ζ = 0": [0, 0, 0, 30, 55, 59, 80, 99, 106, 106, 110, 115, 117, 141, 144, 159, 171, 177, 180, 189, 192, 198, 245, 272, 290, 292, 341, 350, 354, 357], "ζ = 1/4*": [19, 19, 44, 47, 50, 55, 88, 93, 99, 107, 109, 114, 126, 139, 141, 148, 171, 178, 178, 191, 195, 198, 246, 270, 288, 290, 342, 348, 355, 358], "ζ = 1/2": [35, 36, 41, 41, 66, 69, 84, 84, 97, 109, 111, 114, 131, 136, 138, 140, 171, 177, 178, 191, 198, 198, 247, 269, 285, 290, 344, 345, 356, 358]}}, "density_of_states": {"bin_width_cm-1": 20, "percent_of_modes": [1, 6, 9, 5, 8, 13, 7, 6, 10, 10, 0, 0, 5, 2, 7, 0, 0, 10, 3, 0]}, "mean_frequency_cm-1": 169, "mean_frequency_by_element_cm-1": {"W": 128, "Br": 137, "Cl": 193}, "debye_temperature_of_the_mean_frequency_K": 324, "widest_gap_cm-1": 42, "branch_groups": [{"branches": 22, "range_cm-1": [0, 201], "kinetic_energy_percent": {"Cl": 50, "Br": 27, "W": 23}}, {"branches": 1, "range_cm-1": [243, 247], "kinetic_energy_percent": {"Cl": 94}}, {"branches": 1, "range_cm-1": [254, 276], "kinetic_energy_percent": {"Cl": 86, "W": 13}}, {"branches": 2, "range_cm-1": [285, 302], "kinetic_energy_percent": {"Cl": 87, "W": 13}}, {"branches": 4, "range_cm-1": [335, 386], "kinetic_energy_percent": {"Cl": 87, "W": 12}}], "zero_point_energy_meV_per_atom": 31.4, "vibrational_free_energy_meV_per_atom": {"50 K": 30, "100 K": 25, "200 K": 3, "298 K": -30, "600 K": -172, "1000 K": -421}, "vibrational_entropy_J_per_K_mol_atoms": {"50 K": 5.8, "100 K": 14.2, "200 K": 27.3, "298 K": 36.3, "600 K": 53.1, "1000 K": 65.7}, "isochoric_heat_capacity_J_per_K_mol_atoms": {"50 K": 8.6, "100 K": 15.8, "200 K": 21.5, "298 K": 23.2, "600 K": 24.5, "1000 K": 24.8}, "isochoric_specific_heat_at_298_K_J_per_g_K": 0.314, "mean_on_site_force_constant_N_per_m": {"W": 278, "Br": 107, "Cl": 101}, "rms_displacement_along_one_axis_at_298_K_Å": {"W": 0.122, "Br": 0.14, "Cl": 0.155}, "rms_displacement_along_one_axis_at_0_K_Å": {"W": 0.036, "Br": 0.048, "Cl": 0.061}, "rms_displacement_by_axis_at_298_K_Å": {"W": {"a": 0.126, "b": 0.123, "c": 0.124}, "Br": {"a": 0.14, "b": 0.142, "c": 0.141}, "Cl": {"a": 0.158, "b": 0.153, "c": 0.159}}}, "structure": {"cell": {"a": 6.87, "b": 6.983, "c": 6.991, "alpha": 103.6, "beta": 115.73, "gamma": 108.1}, "sites": [["W", "2i", 0.2418, 0.0008, 0.2425], ["Br", "2i", 0.4827, 0.1896, 0.7014], ["Cl", "2i", 0.0144, 0.817, 0.8043], ["Cl", "2i", 0.0382, 0.2975, 0.7678], ["Cl", "2i", 0.4698, 0.705, 0.7435]], "relaxed_in": "r²SCAN+U+rVV10 (U = 3 eV on W)", "starting_structure": "a calculated one, made by putting other elements into a structure from the Materials Project or the Crystallography Open Database and relaxing it with the learned potential PET-OMat"}, "ground_state": {"method": "r²SCAN+U+rVV10", "program": "dft", "energy_above_hull_meV_per_atom": 30, "magnetic_order": "antiferromagnetic"}, "notes_on_the_results": {"notes": ["The zone's boundary is listed only where a wave doubles the cell. The softest mode there has 50% of its kinetic energy on W, 26% on Cl and 24% on Br.", "The forces are those of its calculated antiferromagnetic order at 0 K.", "Its d or f orbitals are ordered, and how its modes split depends on which of their states the search found.", "The remaining notes are on the crystal's structure and ground state.", "The crystal's relaxation began in space group C2/m with 10 atoms in the primitive cell, and didn't keep that symmetry.", "A U works against bonds between atoms of Mo or W, and favours moments in their place. In this crystal, atoms of Mo or W have moments, and their polyhedra share edges or faces. Not all such neighbours really bond. But if these do, their moments, their couplings and the gap may be false, and a form with shorter bonds may be more stable.", "The gap in r²SCAN+U+rVV10 may be too narrow, but a U on Mo or W can also open a gap in a crystal that is really a metal."]}, "run_times": {"this_property": ["r²SCAN+U+rVV10 single point, 145 runs (spin-polarised): from 48 s (20 atoms, 96 k-points) to 5.3 min (40 atoms, 48 k-points) on 16 vCPUs, summing to 6.1 h.", "PBEsol+U single point, 2 runs (20 atoms, 24 k-points, spin-polarised): 6 to 9 s each on 16 vCPUs (Intel Xeon).", "PBEsol+U single point, 2 runs (20 atoms, 12 k-points, spin-polarised, light settings): 15 to 19 s each on 4 vCPUs (Intel Xeon).", "PBEsol+U search for the lowest filling of the orbitals, 2 runs (20 atoms, spin-polarised, light settings): 32 s (4 k-points) and 2.0 min (8 k-points) on 4 vCPUs (Intel Xeon).", "PBEsol+U relaxation, 3 runs (20 atoms, spin-polarised): from 15 s (18 k-points, 2 steps) to 62 s (80 k-points, 2 steps) on 16 vCPUs (Intel Xeon), summing to 2.0 min.", "PBEsol+U single point with band energies, 3 runs (20 atoms, 80 k-points, spin-polarised): from 33 s (bands at 30 k-points) to 70 s (bands at 59 k-points) on 16 vCPUs (Intel Xeon), summing to 2.5 min.", "PBEsol+U DFPT permittivity and Born charges with their ground state (20 atoms, 32 k-points, 240-point k-mesh for the field's response in a reduced basis, spin-polarised): 9.4 min on 32 vCPUs (Intel Xeon).", "phonopy, phonon spectrum and thermal properties from given force constants (10 atoms): 4 s on 4 vCPUs (AMD EPYC).", "phonopy, phonon density of states from given force constants (10 atoms): 2 s on 4 vCPUs (AMD EPYC).", "phonopy, phonon dispersion from given force constants (10 atoms): 2 s on 4 vCPUs (AMD EPYC).", "Together these used 104 vCPU-hours."]}}